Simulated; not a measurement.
{"formula": "RbPO3", "space_group": "Cmcm", "property": "electric field gradients and quadrupole couplings", "method": {"name": "r²SCAN", "program": "dft", "known_error": "In our tests on 74 crystals, 83 quadrupole couplings of various elements lay typically 10% from the measured ones, and within 25% four times in five, though small ones can be far off."}, "notes": ["The gradients are for atoms at rest. Vzz is the tensor's principal value of largest size. A coupling is the size of eQVzz/h, for the isotope's tabulated quadrupole moment Q (Stone, IAEA, INDC(NDS)-0833, 2021). A site's number counts its element's sites in the structure's order.", "The remaining notes are on the crystal's structure and ground state.", "The gap in r²SCAN is typically 20 to 30% too narrow, by our tests."], "structure": {"cell": {"a": 5.969, "b": 12.996, "c": 4.83}, "sites": [["Rb", "4c", 0, 0.3459, 0.25], ["P", "4c", 0, 0.0792, 0.25], ["O", "4a", 0, 0, 0], ["O", "8g", 0.215, 0.1372, 0.25]], "relaxed_in": "r²SCAN", "starting_structure": "a calculated one from the Materials Project"}, "values": {"sites": {"Rb": {"Vzz_1e21_V_per_m2": -4.95, "asymmetry": 0.56, "Vzz_axis": "along c", "isotope": "87Rb", "quadrupole_coupling_size_MHz": 16.0, "highest_NQR_line_MHz": 8.4}, "P": {"Vzz_1e21_V_per_m2": -9.17, "asymmetry": 0.54}, "O1": {"Vzz_1e21_V_per_m2": 15.7, "asymmetry": 0.05, "isotope": "17O", "quadrupole_coupling_size_MHz": 9.7, "highest_NQR_line_MHz": 2.91}, "O2": {"Vzz_1e21_V_per_m2": 7.65, "asymmetry": 0.16, "isotope": "17O", "quadrupole_coupling_size_MHz": 4.73, "highest_NQR_line_MHz": 1.41}}}, "ground_state": {"method": "r²SCAN", "program": "dft", "energy_above_hull_meV_per_atom": 67, "magnetic_order": "none"}, "notes_on_the_results": {"notes": ["The remaining notes are on the crystal's structure and ground state.", "The crystal lies 67 meV per atom above another structure of this formula, a measured one (COD 2310557) in space group P2_1/c."]}, "run_times": {"this_property": ["r²SCAN single point with electric field gradients (10 atoms, 216 k-points): 8 s on 4 vCPUs (AMD EPYC)."]}}